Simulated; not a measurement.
{"formula": "Ta2PdPt9", "space_group": "P4/mmm", "property": "optical response and colour of a metal", "method": {"name": "r²SCAN", "program": "dft", "known_error": "In our tests on 21 metals, its reflectance near 633 nm missed the measured one by 4 percentage points in the median, but by 19 to 28 in copper, TiN and AuAl₂, and in an earlier test by 38 in VN."}, "notes": ["The spectrum is that of independent particles, without local fields or spin–orbit coupling. The free electrons' damping isn't calculated, but taken as 0.1 eV. The transitions between bands are smeared by 0.1 eV, and their lifetimes, which would smooth peaks and dips, are left out.", "A reflectance is a flat surface's at normal incidence, and the colour is that of its mirror reflection in daylight. They and ε are means over polarisations. The film is free-standing and has that mean ε, and the sunlight is AM1.5G. The sphere is far smaller than the wavelength, and a value for a range is a mean over photon energy.", "The lowest plasmon is taken as the first energy at which ε₁ rises through zero with an ε₂ under 2, or under 5 if that zero is sharp."], "values": {"unscreened_plasma_energy_of_free_electrons_eV": 3.61, "least_unscreened_plasma_energy_over_polarisations_eV": 2.45, "polarisation_of_plasmon_and_onset": "across c", "lowest_plasmon_eV": null, "interband_onset_eV": null, "reflectance_percent": {"450 nm": 59, "550 nm": 63, "633 nm": 62, "650 nm": 61}, "permittivity_at_633_nm": {"ε1": 4.1, "ε2": 39}, "interband_ε2": {"0.5 eV": 44, "0.75 eV": 33, "1 eV": 44, "1.25 eV": 53, "1.5 eV": 47, "2 eV": 38, "3 eV": 23, "5 eV": 7.6}, "colour_CIELAB": {"L*": 83, "a*": 0, "b*": 3, "C*": 3}, "sunlight_absorbed_by_an_opaque_piece_percent": 38, "daylight_through_a_10_nm_film_percent": 12, "width_of_hyperbolic_range_eV": 0.0, "absorption_of_a_small_sphere_in_water_um2_per_um3": {"400 to 700 nm": 9.3, "700 to 1350 nm": 2.7}, "mean_interband_ε2_from_800_to_2500_nm": 44}, "structure": {"cell": {"a": 3.963, "c": 11.839}, "sites": [["Ta", "2g", 0, 0, 0.3243], ["Pd", "1a", 0, 0, 0], ["Pt", "1c", 0.5, 0.5, 0], ["Pt", "2e", 0, 0.5, 0.5], ["Pt", "2h", 0.5, 0.5, 0.3366], ["Pt", "4i", 0, 0.5, 0.1724]], "relaxed_in": "r²SCAN", "starting_structure": "a calculated one from the Alexandria database"}, "ground_state": {"method": "r²SCAN", "program": "dft", "energy_above_hull_meV_per_atom": 6, "magnetic_order": "none"}, "notes_on_the_results": {"notes": ["The free electrons' plasma energy is 3.61 eV (4.1 across c and 2.5 along c). The plasmon is given for light polarised across c, where the crystal conducts best. That polarisation's ε₁ first rises through zero at 0.68 eV, but with an ε₂ of 37 that is too damped to count as a plasmon. That polarisation has no plasmon up to 24 eV.", "Up to 8 eV, the mean ε₂ of the transitions between bands has a local peak of 53 at 1.2 eV. For light polarised across c, the ε₂ of the transitions between bands is already over 1 at 0.3 eV, the lowest energy that is looked at, so no onset is given.", "At 633 nm, depending on the polarisation, it reflects 60% across c and 66% along c, a contrast of 6 points.", "The absorption of a small sphere of it in water has no strong, clear peak between 0.5 and 5 eV, but rises to 63 μm² per μm³ by 5 eV. The sphere's plasmon needs ε₁ near −3.5 and a small ε₂.", "From 2.26 eV to 2.73 eV, ε₁ is negative for one polarisation and positive for another, and that is the widest of several such stretches. But to count as hyperbolic it has to be larger in size than ε₂ in both, and no such range is 0.05 eV wide. Within that stretch it comes nearest at 2.56 eV, where ε is 1.4 + 25i across c and −5.9 + 26i along c."]}, "run_times": {"this_property": ["r²SCAN single point with independent-particle optics (12 atoms, 324 k-points, 162-point k-mesh for the optics, 221 bands, k·p interpolation between the k-points): 2.7 min on 4 vCPUs (AMD EPYC)."]}}